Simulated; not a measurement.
{"material": "A free film of tetragonal (P4₂/nmc) ZrO2 with (101) faces, 3 layers of cations thick, at its crystal's own lattice, with 4 × (O replaced by 2 F) on each face of the cell", "series": ["A free film of tetragonal (P4₂/nmc) ZrO2 with (101) faces, 3 layers of cations thick, at its crystal's own lattice, with both faces ended alike. What changes is the ending.", "A free film of tetragonal (P4₂/nmc) ZrO2 with (101) faces, at its crystal's own lattice, with 4 × (O replaced by 2 F) on each face of the cell. What changes is the thickness.", "A free film of a compound in the phase tetragonal (P4₂/nmc) with (101) faces, 3 layers of cations thick, at its crystal's own lattice, with 4 × (O replaced by 2 F) on each face of the cell. What changes is the compound.", "A free film of ZrO2 with faces that come from the fluorite cube's {111}, 3 layers of cations thick, at its crystal's own lattice, with 4 × (O replaced by 2 F) on each face of the cell. What changes is the phase and its face."], "method": "Plane-wave PAW DFT in VASP 6.6.1, with static nuclei and a 600 eV cutoff, on a neutral periodic film of Zr12O16F16 with 14 Å of vacuum and a dipole correction. It was cut from the crystal's r²SCAN+rVV10 structure (indexed on a cell of 3.595, 3.595 and 5.204 Å at 90.0°, 90.0° and 90.0°), with a face of 7.189 × 7.275 Å at 60.4°. Energies are on a 1×2 k-mesh that is shifted off Γ. Levels are on a 2×2 one with Γ, which can miss a band's edge, and so are HSE06's energies, as differences from r²SCAN+rVV10's. One-shot HSE06 is HSE06's energy and levels on r²SCAN+rVV10's orbitals, without self-consistency. There is no vibrational energy, substrate or electrode. The learned potential PET-MAD, with an electrostatic term of ours, relaxed 703 arrangements of a face on 1 cut of the crystal, with the inside held, and then 96 whole films. It also relaxed 44 starts made from the forms that like films take at another thickness or strain, in a smaller cell or in a like compound. This film comes from such a start. With steps from PET-MAD, r²SCAN+rVV10 relaxed 7 structures, and this is the lowest that keeps the phase. The others ended +0.31, +0.31, +0.39, +0.76, +2.34 and +2.34 eV from it. No larger cell was searched, and no other phase unless this film or a like one fell into it. Every atom was free, with no symmetry. The other functionals' values are single points on that structure and on its crystal's. By our own marks, a film keeps its phase if at most a twentieth of its middle layers' bonds break, as few are new, and as vectors they lie within 0.3 Å of the crystal's on average, and keep 40% of the differences between their lengths. A bond that moves by over 1.2 Å counts as broken.", "known_errors": ["We have no measured energy for this sort of ending.", "The crystals' ionisation energies in HSE06, one-shot or self-consistent, against 9 from photoemission on oxides and GaN: 7% off on average (our mark is 10%), and 3 are too large in size; the changes between them are 71% off (mark 50%), and 24 of 27 go the right way. This missed our marks.", "A search with twice the effort, from another seed, found a lower form, by over 0.02 J/m², in 3 of 34 films with an ending or moved ions that keep their phase. The largest gain was 0.09 J/m², or 8% of their mean surface energy.", "The records give the forms so found, but a film with no such start may have missed as much.", "In PBEsol, Quantum ESPRESSO's energies for each area differ from VASP's by 1.1% on average, in 82 of our bare films.", "On average over the 319 of our bare ZrO2 films that had both, one-shot HSE06 differs from self-consistent HSE06 by 0.2% in the energy for each area, +0.05 eV (+0.6%) in the ionisation energy and +0.12 eV (+2.4%) in the gap."], "doubts": ["Some of these results are doubtful; see the notes after them."], "thickness_at_the_crystal's_density_nm": 0.89, "r²SCAN+rVV10_phase": "Of the 48 bonds that its middle has as cut, it has broken 0, and it has made 0 new. As vectors they lie 0.14 Å from the crystal's, and have 120% of the differences between their lengths. The coordination there is 6.1. So it keeps its phase.", "energies": {"about": "The film's energy over that of its crystal and the gases, for the area of its two faces, so it's their mean. The cell takes up 16 HF and gives off 8 H2O, as free molecules at 0 K.", "surface_energy_J_per_m2": {"r²SCAN+rVV10": -1.151, "r²SCAN": -1.334, "PBEsol": -1.108, "LDA": -1.178, "one-shot HSE06": -1.238, "HSE06": -1.242}, "the_compound's_usual_phase": "monoclinic (P2₁/c)", "the_film's_energy_over_that_phase's_crystal_and_the_gases_meV_per_cation": {"r²SCAN+rVV10": -483.6, "r²SCAN": -551.1, "PBEsol": -445.6, "LDA": -502.6, "one-shot HSE06": -489.1, "HSE06": -492.4}, "its_own_crystal's_part_of_that_meV_per_cation": {"r²SCAN+rVV10": 60.9, "r²SCAN": 79.8, "PBEsol": 78.7, "LDA": 54.7, "one-shot HSE06": 96.6, "HSE06": 95.3}, "coverage": "8.80 × (O replaced by 2 F) per nm²", "energy_of_the_change_from_the_bare_film_eV": {"for": "each (O replaced by 2 F)", "r²SCAN+rVV10": -1.844, "r²SCAN": -1.817, "PBEsol": -1.625, "LDA": -1.834, "one-shot HSE06": -1.694, "HSE06": -1.696, "methods_agree_on_the_sign": "yes"}}, "r²SCAN+rVV10_stress": {"about": "The film's stress beyond its crystal's, as the mean of its two faces. It's positive where a face would shrink, and x is along the cell's first axis.", "surface_stress_N_per_m": {"xx": -1.27, "yy": -0.51, "xy": -0.21}}, "levels_eV": {"the_top's_vacuum_over_the_bottom's": {"r²SCAN+rVV10": 0.0, "r²SCAN": 0.0, "PBEsol": 0.0, "LDA": 0.0, "HSE06": 0.0}, "about_the_edges": "Against the vacuum beside each face. The film's own edges are its last filled and first empty levels, wherever in the film they lie. The crystal's edges are those of the bulk, placed by the mean potential at the middle layers' cations, so they leave out surface states and confinement.", "the_film's_own_edges": {"r²SCAN+rVV10": {"top": {"ionisation_energy": 9.14, "electron_affinity": 4.06}, "bottom": {"ionisation_energy": 9.14, "electron_affinity": 4.06}, "gap": 5.08}, "one-shot HSE06": {"top": {"ionisation_energy": 9.88, "electron_affinity": 3.54}, "bottom": {"ionisation_energy": 9.88, "electron_affinity": 3.54}, "gap": 6.33}, "HSE06": {"top": {"ionisation_energy": 9.99, "electron_affinity": 3.75}, "bottom": {"ionisation_energy": 9.99, "electron_affinity": 3.75}, "gap": 6.23}}, "the_crystal's_edges": {"r²SCAN+rVV10": {"top": {"ionisation_energy": 8.93, "electron_affinity": 4.34}, "bottom": {"ionisation_energy": 8.93, "electron_affinity": 4.34}, "gap": 4.59}, "one-shot HSE06": {"top": {"ionisation_energy": 9.65, "electron_affinity": 3.85}, "bottom": {"ionisation_energy": 9.65, "electron_affinity": 3.85}, "gap": 5.79}, "HSE06": {"top": {"ionisation_energy": 9.77, "electron_affinity": 4.07}, "bottom": {"ionisation_energy": 9.77, "electron_affinity": 4.07}, "gap": 5.7}}, "change_in_the_crystal's_ionisation_energy_from_the_bare_film_as_the_faces'_mean": {"r²SCAN+rVV10": 1.33, "one-shot HSE06": 1.34, "HSE06": 1.49, "methods_agree_on_the_sign": "yes"}}, "r²SCAN+rVV10_structure": {"about": "Coordinations are Hoppe's effective ones, with their weighted bond lengths. An anion's charge is Bader's, with its hydrogens'. A face's anions are those down to 1.2 Å under its outer layer of cations.", "space_group_within_0.05_A": "P-1", "its_cut_leaves_two_like_faces": true, "the_crystal": {"coordination": 6.7, "bond_A": 2.156, "bader_charge_e": 2.69, "anions": ["8 O on 4 cations at 2.23 Å, -1.34 e"]}, "layers_of_cations_from_the_top": {"coordination": [6.2, 6.1, 6.2], "bond_A": [2.088, 2.121, 2.088], "bader_charge_e": [2.76, 2.7, 2.76]}, "each_face's_anions_and_any_foreign_ones_inside": {"top": ["2 F on 1 cation at 1.89 Å, -0.66 e", "5 F on 2 cations at 2.14 Å, -0.75 e", "1 F on 3 cations at 2.32 Å, -0.79 e", "2 O on 3 cations at 2.12 Å, -1.32 e", "1 O on 4 cations at 2.22 Å, -1.34 e"], "bottom": ["2 F on 1 cation at 1.89 Å, -0.66 e", "5 F on 2 cations at 2.14 Å, -0.75 e", "1 F on 3 cations at 2.32 Å, -0.79 e", "2 O on 3 cations at 2.12 Å, -1.32 e", "1 O on 4 cations at 2.22 Å, -1.34 e"]}, "cell_A": [[7.189, 0.0, 0.0], [3.595, 6.325, 0.0], [0.0, 0.0, 26.3]], "fractional_positions": {"F": "0.2150 0.7669 0.7333; 0.7085 0.3913 0.7122; 0.8094 0.9374 0.7076; 0.3275 0.4132 0.6762; 0.9267 0.6378 0.6392; 0.4082 0.6999 0.6381; 0.5210 0.0383 0.6334; 0.1243 0.2821 0.5920; 0.1542 0.6985 0.4081; 0.7578 0.9422 0.3665; 0.8698 0.2812 0.3620; 0.3510 0.3434 0.3608; 0.9503 0.5675 0.3235; 0.4688 0.0433 0.2925; 0.5686 0.5892 0.2882; 0.0635 0.2134 0.2667", "Zr": "0.6583 0.2147 0.6684; 0.1202 0.7465 0.6675; 0.9640 0.0799 0.5598; 0.4598 0.5929 0.5561; 0.4718 0.0675 0.5559; 0.9634 0.5798 0.5544; 0.3148 0.4008 0.4457; 0.8062 0.9132 0.4441; 0.8182 0.3879 0.4440; 0.3140 0.9008 0.4404; 0.1579 0.2343 0.3325; 0.6197 0.7660 0.3317", "O": "0.9678 0.0460 0.6374; 0.6199 0.3044 0.5935; 0.1425 0.7159 0.5772; 0.6467 0.7265 0.5651; 0.2734 0.9547 0.5367; 0.7831 0.9612 0.5319; 0.3195 0.3676 0.5237; 0.8405 0.3666 0.5224; 0.4384 0.6138 0.4777; 0.9588 0.6134 0.4764; 0.4948 0.0200 0.4682; 0.0045 0.0261 0.4633; 0.6314 0.2543 0.4349; 0.1355 0.2651 0.4229; 0.6587 0.6768 0.4066; 0.3104 0.9349 0.3627"}}, "notes_on_the_results": {"doubts": ["It was cut through a plane of cations, which left at least one face grooved or stepped, with its outer plane only partly filled. Its layers here are equal groups of cations in order of their heights as cut, and one may span two planes. It's so thin that our marks say little about its phase.", "It lies on another cut of the crystal than the one that breaks the fewest bonds, on which it ended higher or left its phase. Like films may lie on either cut, and a difference between them can be mainly due to that.", "The bare film that its change counts from lies on another cut of the crystal, so that change includes rearranging the film from one cut to the other."]}, "run_times": ["a crystal's r²SCAN+rVV10 relaxation in VASP, with steps from PET-MAD, 10 runs (12 to 24 atoms): 274 to 1,537 s each on 16 vCPUs (AMD EPYC, Intel Xeon).", "a search of the faces with the learned potential PET-MAD, 5 runs (36 to 44 atoms): 174 to 504 s each on 16 vCPUs (AMD EPYC, Intel Xeon).", "a film's r²SCAN+rVV10 relaxation in VASP, with steps from PET-MAD, 11 runs (36 to 44 atoms): 320 to 2,248 s each on 16 vCPUs (AMD EPYC, Intel Xeon).", "relaxations with the learned potential PET-MAD, 8 runs (36 to 44 atoms): 33 to 137 s each on 8 vCPUs (AMD EPYC, Intel Xeon).", "a film's single points in VASP, in r²SCAN+rVV10, r²SCAN, PBEsol and the LDA, with Bader's charges by critic2, 2 runs (36 to 44 atoms): 420 to 906 s each on 16 vCPUs (AMD EPYC).", "a film's one-shot HSE06 single point in VASP, after one in r²SCAN+rVV10, 2 runs (36 to 44 atoms): 412 to 960 s each on 16 vCPUs (AMD EPYC).", "a film's HSE06 single point in VASP, after one in r²SCAN+rVV10, 2 runs (36 to 44 atoms): 2,520 to 4,726 s each on 32 vCPUs (AMD EPYC, Intel Xeon).", "a crystal's single points in VASP, in r²SCAN+rVV10, r²SCAN, PBEsol and the LDA, with Bader's charges by critic2 (12 atoms): 263 s on 8 vCPUs (AMD EPYC).", "a crystal's one-shot HSE06 single point in VASP, after one in r²SCAN+rVV10, 3 runs (12 atoms): 183 to 312 s each on 8 vCPUs (AMD EPYC).", "a crystal's HSE06 single point in VASP, after one in r²SCAN+rVV10, 3 runs (12 atoms): 952 to 1,488 s each on 32 vCPUs (AMD EPYC).", "a crystal's single points in VASP, in r²SCAN+rVV10, r²SCAN, PBEsol and the LDA, with Bader's charges by critic2, 2 runs (12 atoms): 155 to 179 s each on 16 vCPUs (AMD EPYC).", "a crystal's r²SCAN+rVV10 relaxation in VASP, with steps from PET-MAD, 2 runs (12 atoms): 330 to 446 s each on 8 vCPUs (Intel Xeon).", "a molecule's r²SCAN+rVV10 relaxation in VASP, and its single points in the other functionals, 2 runs (2 to 3 atoms): 457 to 496 s each on 16 vCPUs (AMD EPYC)."]}